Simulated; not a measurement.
{"film": "amorphous In–Si–Zn oxide (In:Si:Zn = 3:1:2)", "defect": "one added H", "series": "Added H atoms in amorphous In–Si–Zn oxide (In:Si:Zn = 3:1:2), from site to site", "method": "Plane-wave PAW DFT in our DFT code, at the one k-point (¼, ¼, ¼) and at the film's own fixed lattice. r²SCAN found the structures, with the middle of a smooth cutoff at 330 eV in the searches and then at 540 eV. HSE06, DD-PBE0 and HISS are single points at those structures, at 510 eV. DD-PBE0 has 1/ε∞ = 0.282 of exact exchange, by the film's calculated ε∞, and HISS is a double range-separated hybrid. An even number of electrons was relaxed without spin, and then tested for a lower magnetic state in r²SCAN, but in the hybrids only at saddles with a narrow gap. \"HSE06, relaxed\" is no single point, but has each structure converged again in HSE06. At each charge DFT relaxed starting structures about the site, and for a full shell that stayed there a learned potential proposed more. The lowest form at the site was taken, which needn't be the lowest in the cell. Where hops were searched, it then settled, step by step, into any lower minimum that it reaches with its electrons kept, either over less than 0.2 eV or, if that minimum is no hop away, by a way no higher than its lowest hop. Values are for the settled form unless they say otherwise. H was searched throughout one sphere, of radius 3.5 Å about an O, so its forms lie at different places. At +1 it's a hydroxyl. At −1 it was searched as H⁻ on metal, and separately as a hydroxyl beside two electrons that metals trap within 4.2 Å of the H, and a level takes the lower of those in each method unless it says otherwise. That second search mostly began by drawing two metals together as the O between them made way, or by making room for a lone pair on any Sn, Sb or Ge. It had no learned potential, hops or settling, so how fast its form arises is unknown, and charge 0 wasn't started from it. A formation energy has the Fermi level at the conduction edge, counts O from ½O₂ and H from ½H₂ at rest, and has Kumagai and Oba's correction for a charge's images. A level (q/q′) is the Fermi level at which those charges tie. Levels are counted from the same method's conduction edge in the perfect cell, with its atoms at rest, so a negative one is in the gap and a positive one in the band. That edge is at Γ, from a 2×2×2 mesh. Electrons that spread over more than a quarter of the atoms are the band's, and give no value. Atoms' shares and charges, lengths and harmonic wavenumbers are r²SCAN's. A free energy adds the ideal gas and three modes for each atom that comes or goes, and no other change in the film's vibrations or edges. To see whether the glass itself had relaxed, each full shell's form was undone, with any missing O put back in the best of up to 25 holes. A form one hop away wasn't, and may include such a gain. It's the end of one of the lowest few hops, and others may end lower. A metal counts as bonded to O and to H within 2.65 and 2.45 Å for In, 2.15 and 1.95 Å for Si and 2.5 and 2.25 Å for Zn. A bond to O is broken or made if it passes that by 0.15 Å on both sides. Coordinates are in Å from the O, the vacant site, the H or the middle of two H.", "film's_making": "The film is modelled by 6 cubic and periodic cells of 145 atoms, with no surface and no hydrogen of their own. They're fully oxidised (In at +3, Si at +4, Zn at +2), so no cation dopes them, and they have no carriers. A learned potential cooled each from a melt, at 30 K/ps from 1,900 to 700 K, at no pressure. Its cations began mixed at random, and cells so small can't show whether they would separate. r²SCAN relaxed the cells to zero pressure, though a cube keeps a shear stress, mostly of 1 to 2 GPa, and aged them: it put a vacancy (neutral, and +2) or a proton at each O, or a hydride beside each metal atom, relaxed, undid that and relaxed again, and kept forms that were over 0.04 eV lower with no O–O or metal–metal bond. A wider search can still find lower ones. A sputtered or ALD film isn't made so, and its structure may differ.", "known_errors": "A random sample of defects was repeated, across some tens of amorphous oxides of In or Sn with various other cations. At the same structures, 34 r²SCAN levels differed in VASP by 0.03 eV, and 70 formation energies by 0.05 (root mean squares; 2 and 4% of the gap). From each method's conduction edge, 136 levels lay on average 0.53 eV higher in r²SCAN than in the RPA with G₀W₀'s edge, and 0.38 higher in HSE06 (20 and 14% of G₀W₀'s gap). DD-PBE0's and HISS's differed from the RPA's by 2 and 4% of it (root mean squares), though their gaps are 19 and 23% wider. None of those was a one-electron level, or that of a hydroxyl's own search. At 16 sites in ten oxides with other cations than In, Ga and Zn, about 50% more starts were added to r²SCAN's search for a hydroxyl at −1. Fourteen kept their energy within 0.05 eV. One came out 0.09 eV higher, and one 0.74 lower, which lowers its level by about a third of r²SCAN's gap. The following tests are of the same methods in amorphous In–Ga–Zn oxides. At 34 sites r²SCAN's search was repeated with twice the effort and another seed. Of their 60 forms, 49 kept their energy within 0.05 eV. Seven came out lower, by up to 0.4 eV (about 30% of r²SCAN's gap), and four higher, by up to 0.75. Forms in five compositions were relaxed again in cells eight times as large, in r²SCAN at the lower cutoff and with no new search. Some bare vacancies then gave their electrons to the band, and fell by 0.4 to 1.5 eV (30% of r²SCAN's gap or more), so the small cell can hold forms that a film wouldn't. They were all three neutral ones whose filled level lay within 0.3 eV of the conduction edge, three of 13 from there to 0.7, and seven of nine at +1 within 0.6, but none of 13 deeper forms. With electrons kept at the defect, 39 levels moved by 0.05 eV (root mean square; 4% of that gap), and 81 formation energies by 0.06, but 20 others, in which more than five atoms move over 0.5 Å, by 0.18 (15%). Those tests were made before the hydroxyl was searched at −1. With about twice the starts its energy stayed within 0.05 eV at 17 of 24 sites, fell at six, by up to 0.3 eV (about 25% of r²SCAN's gap), and rose at one, by 0.4. A site then also starts from the whole cell's other minima, which lowered about one in eight, by a median of 0.3 eV and up to 1.2. Others may be missed by as much. In cells eight times as large, 20 forms with two electrons trapped beside one H were relaxed again too. Five of the nine whose filled level lay over r²SCAN's conduction edge or within 0.3 eV of it gave them to the band, but none of 11 deeper ones. With their electrons kept, their levels moved by 0.05 eV (root mean square; 3% of r²SCAN's gap). With the hydroxyl, 13 r²SCAN levels differed in VASP by 0.02 eV (2% of the gap), and 11 lay on average 0.57 eV over the RPA's, HSE06's 0.36 over, DD-PBE0's 0.04 under and HISS's 0.06 over (19, 12, 1 and 2% of G₀W₀'s gap). The correction for images puts its whole charge at the H, which by a model of two point charges lowers its level by about 0.02 eV.", "lab_check": "Nothing that this method gives for defects in this film has been checked against measurements. Against six measured amorphous oxides with Sn or Mg, HSE06's gaps were on average 31% too narrow, and HISS's and DD-PBE0's 12 and 15% off (root mean squares). What follows is of the same method in oxides of In, Ga and Zn alone. We found no measured thermodynamic level or formation energy of this defect in an amorphous film, so those and their trends with composition are unchecked. r²SCAN and HSE06 make H a shallow donor in crystalline ZnO, In₂O₃ and β-Ga₂O₃, as H or muonium is observed to be, while DD-PBE0 and HISS put its (+1/−1) level 0.3 eV under β-Ga₂O₃'s conduction edge. In dense amorphous InGaZnO₄ each method makes the lowest H⁺ stabler than the lowest H⁻ up to the conduction edge, in all eight cells, and in HSE06 no neutral atom was stable at any of 58 sites, as measured carriers and muons imply. A hydroxyl beside two trapped electrons, which was searched after that check, is stabler than the cell's lowest H⁺ at the edge in one of them in DD-PBE0 and HISS, and in none in r²SCAN or HSE06. With no bar set, H⁻'s filled level there (at the 50 or so sites where it stood out from the valence band) was on average 27% shallower in HSE06 than a measured state that grows with H but may be OH's, and 3 to 6% deeper in HISS and DD-PBE0. Five of hydrogen's harmonic wavenumbers in crystalline ZnO and In₂O₃ were 5.3% from measured ones in r²SCAN (root mean square, with the stretches' anharmonicity taken out), which just misses our bar of 5%. HSE06's gap of amorphous InGaZnO₄ is 21% under measured ones, and DD-PBE0's and HISS's are 8 to 9% over.", "cell": {"atoms": "In30 Si10 Zn20 O85", "side_Å": 12.18, "film's_density_g/cm³": 5.81}, "site": "cell 6, site 79, an O that was chosen at random, apart from its cell's others", "cell's_gap_eV": {"r²SCAN": 1.38, "HSE06": 2.5, "DD-PBE0": 3.51, "HISS": 3.37, "HSE06, relaxed": 2.57}, "calculated_static_permittivity_in_the_correction": 13.3, "charges": [{"charge": "+1", "starting_structures": "59, of which 14 went to another place or bonding", "hydrogen_is": "a hydroxyl", "hydrogen": [{"nearest_O_Å": 0.987, "next_O_Å": 1.78, "between_those_O_Å": 2.61, "nearest_O's_metals": "In at 2.11 Å (6 O), In at 2.15 Å (6 O), In at 2.54 Å (6 O)", "Bader_charge_e": 0.62}], "from_the_chosen_site_Å": 3.04, "film's_change": {"furthest_move": "O by 0.73 Å", "move_over_0.5_Å": "1 O", "bonds_broken": "1 In–O", "bonds_made": "2 In–O"}, "atoms_within_3.5_Å_xyz": "H 0.00 0.00 0.00; O -0.61 0.71 -0.32; O 1.09 -0.33 1.37; In 0.11 1.43 2.01; In -2.43 -0.23 -0.82; In 0.61 1.99 -1.54; O 2.33 0.79 -1.06; O -1.54 -2.26 -0.37; O 1.76 -1.96 -1.26; O 0.74 2.86 0.48; In 2.96 -0.61 0.36; O -2.82 -0.57 1.27; Zn 1.88 -0.60 -2.67; In 0.18 -3.26 -0.83; Zn -1.90 -2.23 1.67", "H's_wavenumbers_cm⁻¹": [3308, 1051, 857], "formation_energy_eV": {"r²SCAN": -0.85, "HSE06": -0.73, "DD-PBE0": -0.33, "HISS": -0.48, "HSE06, relaxed": -0.68}, "of_which_the_images'_correction_in_r²SCAN_eV": 0.1}, {"charge": "0", "searched_without": "any start from the hydroxyl beside trapped electrons, which with one electron may be a form too, and the lowest", "starting_structures": "2, of which 2 gave electrons to the conduction band", "no_form": "r²SCAN found none here, and the hybrids weren't tried."}, {"charge": "−1", "searched_as": "H⁻ on metal", "starting_structures": "45, of which 11 went to another place or bonding and 14 gave electrons to the conduction band", "hydrogen_is": "H on metal", "hydrogen": [{"nearest_O_Å": 2.482, "its_metals": "In at 1.83 Å (5 O), Zn at 1.85 Å (4 O)", "Bader_charge_e": -0.45}], "from_the_chosen_site_Å": 2.84, "film's_change": {"furthest_move": "O by 1.32 Å", "move_over_0.5_Å": "5 O and 1 In", "bonds_broken": "5 In–O and 1 Zn–O", "bonds_made": "3 In–O"}, "atoms_within_3.5_Å_xyz": "H 0.00 0.00 0.00; In -0.60 -1.44 0.97; Zn 1.43 1.16 0.16; O 2.32 -0.47 -0.74; In 0.83 -1.10 -2.12; O 0.34 1.79 1.79; O -1.77 1.91 -0.57; O -0.42 -2.44 -1.03; O -2.35 0.37 1.27; Si -2.80 0.67 -0.27; O -0.23 -0.57 2.94; O -0.56 0.34 -2.95; Zn -1.52 2.18 1.50; O -2.83 -0.73 -1.03; O 1.20 -2.59 1.24; O 1.49 2.48 -1.22; Si 0.36 0.91 3.15; Zn 2.79 -1.61 0.73", "H's_wavenumbers_cm⁻¹": [1459, 885, 796], "highest_filled_Kohn–Sham_level_with_over_8%_on_H,_where_near_or_over_the_valence_edge_eV": {"r²SCAN": -1.24, "HSE06": -2.12, "DD-PBE0": -3.11, "HISS": -2.95, "HSE06, relaxed": -2.22}, "formation_energy_eV": {"r²SCAN": 1.62, "HSE06": 1.49, "DD-PBE0": 1.05, "HISS": 1.12, "HSE06, relaxed": 1.42}, "of_which_the_images'_correction_in_r²SCAN_eV": 0.11, "a_lower_form_one_hop_away": {"hop": "H moves among the metals", "barrier_in_r²SCAN_eV": 0.9, "formation_energy_eV": {"r²SCAN": 1.27, "HSE06": 1.19, "DD-PBE0": 0.74, "HISS": 0.8}}}, {"charge": "−1", "searched_as": "a hydroxyl beside two trapped electrons", "starting_structures": "93, of which 64 gave electrons to the conduction band, 20 went to another place or bonding and 1 trapped their charge elsewhere in the film. The structure given was relaxed from a minimum of another search in this cell", "hydrogen_is": "a hydroxyl", "hydrogen": [{"nearest_O_Å": 0.978, "next_O_Å": 1.98, "between_those_O_Å": 2.68, "nearest_O's_metals": "In at 2.16 Å (6 O), In at 2.21 Å (6 O), In at 2.38 Å (5 O)", "Bader_charge_e": 0.58}], "trapped_electrons": {"of_the_highest_filled_level": "In with 5 O has 18% (and gains 0.56 e), Zn with 3 O has 17% (and gains 0.43 e)", "closest_of_those_metals": "In–Zn at 2.64 Å, against 3.36 in the perfect film"}, "from_the_chosen_site_Å": 3.33, "film's_change": {"furthest_move": "O by 1.45 Å", "move_over_0.5_Å": "6 O, 1 In and 2 Zn", "bonds_broken": "3 In–O and 2 Zn–O", "bonds_made": "2 In–O and 2 Zn–O"}, "atoms_within_3.5_Å_xyz": "H 0.00 0.00 0.00; O 0.57 0.14 0.78; O -1.35 1.26 -0.71; In -0.73 1.84 1.34; In 2.45 -0.28 -0.20; O 1.75 1.13 -1.59; O 1.10 -1.57 -1.84; In -0.01 -1.51 2.38; Zn -2.17 -1.65 0.88; O -2.16 -1.79 -1.12; In -0.05 2.27 -2.00; O 2.31 -2.01 1.01; O -0.68 0.52 3.13; In -0.47 -2.87 -1.45; O 0.18 3.27 -0.07; In -3.03 0.28 -1.37; O -3.38 -0.07 0.75; Zn 1.20 -0.22 -3.26", "H's_wavenumbers_cm⁻¹": [3505, 997, 752], "trapped_electrons'_Kohn–Sham_level_eV": {"r²SCAN": -0.29, "HSE06": -0.84, "DD-PBE0": -1.71, "HISS": -1.31, "HSE06, relaxed": -1.0}, "formation_energy_eV": {"r²SCAN": 0.34, "HSE06": 0.07, "DD-PBE0": -0.36, "HISS": -0.26, "HSE06, relaxed": 0.02}, "of_which_the_images'_correction_in_r²SCAN_eV": 0.06, "relaxed_at_+1,_in_r²SCAN_at_the_lower_cutoff": {"over_the_form_given_at_+1_eV": 0.43, "film's_furthest_atom_from_its_first_place_Å": 1.08}}], "level_(+1/−1)_from_the_conduction_edge_eV": {"r²SCAN": 0.59, "HSE06": 0.4, "DD-PBE0": -0.02, "HISS": 0.11, "HSE06, relaxed": 0.35}, "that_level_with_each_form_at_−1_eV": {"searched as H⁻ on metal": {"r²SCAN": 1.23, "HSE06": 1.11, "DD-PBE0": 0.69, "HISS": 0.8, "HSE06, relaxed": 1.05}, "searched as a hydroxyl beside two trapped electrons": {"r²SCAN": 0.59, "HSE06": 0.4, "DD-PBE0": -0.02, "HISS": 0.11, "HSE06, relaxed": 0.35}}, "that_level_with_the_lower_forms_one_hop_away_eV": {"r²SCAN": 0.59, "HSE06": 0.4, "DD-PBE0": -0.02, "HISS": 0.11, "HSE06, relaxed": 0.35}, "stable_charge_at_the_conduction_edge,_before_any_hop": {"r²SCAN": "+1", "HSE06": "+1", "DD-PBE0": "−1", "HISS": "+1", "HSE06, relaxed": "+1"}, "those_methods_agree_on_it": false, "notes": ["In the first form at −1, the film doesn't go back once the defect is undone, but in r²SCAN stays 0.20 eV over where it began.", "In the second form at −1, in r²SCAN, the highest filled level lies over the conduction edge or within 0.3 eV of it, so in a larger cell the band may take its electrons.", "In the second form at −1, the film doesn't go back once the defect is undone, but in r²SCAN stays 0.28 eV over where it began."], "note_on_the_runs": "A run of rough relaxations has up to four, with the time of all and the steps of the longest.", "run_times": ["rough r²SCAN relaxations of a search, in our DFT code, 58 runs (145 to 146 atoms): 35 to 1,373 s each on 4 vCPUs (AMD EPYC, AMD EPYC 9755, Intel Xeon).", "relaxations with a learned potential, and not DFT, 2 runs (146 atoms): 6 s each on one shared H100.", "r²SCAN relaxation and single point, in our DFT code, 6 runs (145 to 146 atoms): 209 to 486 s each on 8 vCPUs (AMD EPYC 9755, Intel Xeon).", "single points in HSE06, DD-PBE0, HISS, with the search for lower states, in our DFT code, 3 runs (145 to 146 atoms): 34 to 38 s each on one H100.", "HSE06 relaxation and single point, in our DFT code, 2 runs (146 atoms): 285 to 300 s each on 16 vCPUs (AMD EPYC).", "r²SCAN force constants by finite differences, in our DFT code, 3 runs (146 atoms): 433 to 818 s each on 8 vCPUs (Intel Xeon).", "single points in HSE06, DD-PBE0, HISS, with the search for lower states, in our DFT code (146 atoms): 891 s on 16 vCPUs (Intel Xeon).", "the molecule H₂ in each method, in our DFT code (2 atoms): 59 s on one H200.", "HSE06 relaxation and single point, in our DFT code, 2 runs (145 to 146 atoms): 22 to 23 s each on one H100.", "single points in r²SCAN, HSE06, DD-PBE0, HISS, with the search for lower states, in our DFT code (145 atoms): 102 s on one H100.", "single points in HSE06, with the search for lower states, in our DFT code (145 atoms): 30 s on one H100."]}